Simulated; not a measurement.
{"formula": "V2O5", "space_group": "P-1", "property": "spin–orbit splittings at the band edges", "method": {"name": "r²SCAN with spin–orbit coupling", "program": "dft", "known_error": "In our tests on 11 semiconductors with no atom heavier than tellurium, r²SCAN's split-off energies were typically 5% under the measured ones (in Carrier and Wei, arXiv:cond-mat/0403409), while its gaps are usually too narrow, and its spin splittings have had only one test against measurement (Sakano et al., arXiv:1205.3005)."}, "notes": ["The bands, and so the gap, were made self-consistent with spin–orbit coupling, with no atom moved.", "The crystal has an inversion, which with time reversal keeps every level twofold, so no band's spins are split.", "Coordinates of k are in the reciprocal axes of the conventional cell.", "The remaining notes are on the crystal's structure and ground state.", "A crystal with this formula and space group has been made, but this one began from another, predicted structure, and needn't have the same arrangement of atoms.", "In our tests on thirteen oxides of pentavalent V, the gap in r²SCAN was from 13% narrower than the measured one to 30% wider, and more often wider."], "caution": "The crystal's structure or ground state is in some doubt; see the notes after the results.", "values": {"r²SCAN_gap_without_the_coupling_eV": 2.32, "r²SCAN_gap_with_the_coupling_eV": 2.32, "valence_top_at": "zone-boundary point k = (0.5, 0, 0)", "conduction_bottom_at": "near k = (−0.33, 0.38, 0.04)", "valence_spin_splitting_meV": 0, "valence_spin_splitting_coefficient_α_eV_Å": 0, "conduction_spin_splitting_meV": 0, "conduction_spin_splitting_coefficient_α_eV_Å": 0}, "measured": ["Measured on V2O5 (orthorhombic Pmmn): optical gap 2.08 eV (powder, 300 K, UV-vis diffuse reflectance).", "Measured on V2O5 (phase not stated): optical gap 2.2 eV (undoped).", "Measured on V2O5 (orthorhombic alpha-V2O5, Pmmn): optical gap 2.47 eV (powder, UV-Vis absorption)."], "structure": {"cell": {"a": 5.143, "b": 5.467, "c": 6.927, "alpha": 101.28, "beta": 93.96, "gamma": 89.91}, "sites": [["V", "2i", -0.0011, 0.4672, 0.3023], ["V", "2i", 0.2831, 0.1378, 0.0237], ["O", "2i", 0.0463, 0.8349, 0.8626], ["O", "2i", 0.1124, 0.3063, 0.7997], ["O", "2i", 0.2173, 0.5778, 0.522], ["O", "2i", 0.3458, 0.413, 0.1658], ["O", "2i", 0.4568, 0.9364, 0.1495]], "relaxed_in": "r²SCAN", "starting_structure": "a calculated one from the Open Quantum Materials Database"}, "ground_state": {"method": "r²SCAN", "program": "dft", "energy_above_hull_meV_per_atom": 100, "magnetic_order": "none"}, "notes_on_the_results": {"notes": ["Without the coupling, neither edge is a threefold level that lies clear of the other bands, so no split-off energy is given.", "The remaining notes are on the crystal's structure and ground state.", "The crystal lies 100 meV per atom above another structure of this formula, one from our own calculations in space group P4/n.", "Another structure of this formula, a measured one (COD 2020756) in space group Pmmn, lies 88 meV per atom below the crystal."]}, "run_times": {"this_property": ["r²SCAN+SOC single point with band energies (14 atoms, 54 k-points, with a search for the band edges over many further k-points): 13 s on 16 vCPUs (AMD EPYC)."]}}